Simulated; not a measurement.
{"subject": "A step of wet etching: the Si–O bond of Si(OH)F₂–OH, attacked in water by HF with HCl, with 3 further water molecules", "context": "The molecule can be a dissolved product of etching. The etchant is met in HF–HCl cleans. Clusters and etchants are crossed systematically, so this needn't be a workable etch, and one step's rate isn't a film's etch rate.", "cluster_smiles": "O[Si:1](F)(F)[OH:2]", "etchant_smiles": "[FH:3].Cl", "numbered_atoms": "1 is the centre, 2 leaves it, and 3 or an atom like it attacks. Protons on N, O, S and halogens are free to move, so the names are of the starting forms.", "total_charge": 0, "method": {"search": "A learned potential (OrbMol-v2), with a correction for the solvent that we fitted to DFT, searched at random for the complexes, intermediates and saddles, with protons passing directly or by way of the other molecules. It kept only paths on which the named etchant breaks the named bond, though a water may bind the centre too, and which leave the cluster's other bonds whole. So an attack by another of the molecules, on another bond or on a capping group may be faster. Most of that search ran on a quicker network that we taught to copy the potential, which then refined the lowest. All structures are closed shells, so no path by way of radicals, or of the solid's own electrons and holes, was searched.", "structures_and_vibrations": "B3LYP-D4 in PySCF, in a C-PCM continuum of water with SMD's radii (but at least 2 Å for metals), then converged the lowest candidates, followed each saddle downhill to both its ends by relaxations in short steps, and gave the vibrations, by differences of its forces. Its basis is def2-SVP on H to F, and def2-TZVP on heavier atoms without the main groups' f functions, with diffuse functions on N, chalcogens and halogens. Every structure, vibration and energy here is from DFT or beyond. ", "energies": "Final energies are single points by PySCF, in the def2-TZVPD basis with density fitting, in SMD's continuum of water at 25 °C, with SMD18's radii for Br and I and at least 2 Å for each metal. Elements past Kr have def2's scalar-relativistic core potentials, and there is no other relativity, no spin–orbit coupling and no counterpoise correction. The second continuum is C-PCM, with 1.2 times the van der Waals radii (1.32 Å for H, and at least 2.4 Å for metals) and no surface tensions. The values in a vacuum are on the same structures. There most ions with two or more negative charges don't bind their last electrons, which only the basis holds in. CCSD(T) is a composite estimate of its basis limit in a vacuum, with ωB97M-V's solvation energy added: Hartree–Fock in quadruple zeta, MP2's correlation extrapolated from triple and quadruple zeta (both by PySCF), and Psi4's DLPNO-CCSD(T) less its local MP2 in triple zeta, with its normal cut-offs, but for a tight one on pairs and looser ones on triples. The bases are jun-cc-pV(n+d)Z for H, B to F and Al to Cl, cc-pwCVnZ for the d block, and aug-cc-pwCVnZ less its highest diffuse shell for the heavier p block, with core potentials from Cu on. The d block's outer cores and the heavier p block's d shells are correlated, and other cores are frozen. On 14 small reactions of ours, the local approximation was 0.014 eV (0.6% of their mean size) from canonical CCSD(T) on average, and at most 0.04 eV (3%), and bound every complex a little too weakly.", "charges_and_bond_orders": "Charges, Wiberg's bond orders (both in intrinsic atomic orbitals) and frontier levels are ωB97M-V's in SMD. Atoms are numbered by their lines in that point's own structure, and angles are in degrees.", "free_energies": "A free energy adds to each method's energy the zero-point and thermal terms of a rigid rotor and harmonic oscillator, with Grimme's free-rotor entropy for soft modes, at 1 mol/L. Each state is the lowest arrangement that was found for it, with no symmetry number or entropy of conformers, so values are for one bond. Changes of conformer and of hydrogen bonds, the moves of protons away from an intermediate's centre or within the reactants' and products' complexes, and a metal's uptake of water are all taken to be fast.", "barriers_and_rates": "The barrier is the largest rise in free energy along the path, from the separate reactants, their complex, or any intermediate that is reached before that rise's top. B3LYP-D4, with estimated thermal terms, judges which minima off the path are so reached. But where such a minimum seemed deep enough to raise the barrier, and its way in lay within about 30 kJ/mol of that top, ωB97M-V at 25 °C settles it for all methods. Every method's barrier is along the path that is lowest by ωB97M-V, which needn't be its own lowest. Rates are Eyring's, with no tunnelling or recrossing. The continuum is that of pure water at 25 °C at every temperature, which is a rough stand-in for a hot or concentrated bath, and its own entropy is counted in the energy. Bringing molecules together costs a gas's entropy here, so a barrier from the separate reactants probably grows too fast with temperature, by roughly 15 kJ/mol in 100 K, and these rates give no reliable activation energy."}, "known_errors": "These calculations missed their check against measurements, in every method. On 31 measured rates of molecules in water, ωB97M-V's barriers are 13 kJ/mol (17%) off on average, which is over a hundredfold in rate. It orders 49 of 53 clearly different pairs of molecules' rates rightly, but its differences are about as far off as the measured ones are large. Against 19 etch rates of Si, Ge and their compounds, each taken as one site's barrier, it's 27 kJ/mol (30%) off, and orders only 16 of 21 clear pairs rightly, so it doesn't predict selectivities. Its 22 activation energies are 30 kJ/mol (51%) too low on average. No molecule tested an oxidation, fluoride's attack on Si, or any bond of Si or Ge but Si–O, and nothing tested HfO₂, ZrO₂, a low-k film or any III–V compound but AlN. For Si–O bonds, ωB97M-V's barriers are 13 kJ/mol (19%) too high on average for four methylsiloxanes with H₃O⁺ and OH⁻, but 30 (30%) too low against six etch rates of silica. In our own tests, three new searches in place of the one, with an earlier and less thorough way of following them up, moved 102 barriers by 4 kJ/mol (6%) on average, 13 of them by over 10, and by at most 26. Converging and vibrating the structures again in a triple-zeta basis on every atom moved 21 smaller cases' barriers by 1.2 kJ/mol (1.4%) on average, and by at most 4. The forces leave out the grid's response. Adding it, on a finer grid, moved 34 structures' free energies by 0.3 kJ/mol on average (0.4% of a typical barrier), and by at most 3.", "separate_reactants": {"about": "The zero of every level is the cluster alone at 1 mol/L, and the etchant together with its waters at 1 mol/L, each in the continuum. That leaves out the coming together of Cl⁻, H₃O⁺ and HF from a dilute bath, whose free energy is +45 kJ/mol by ωB97M-V at 1 mol/L, from three waters round each.", "cluster": {"centre": "Si2", "centre's_charge": 2.09, "centre's_neighbours": [{"atoms": "Si2–O3", "group": "OH, which leaves", "length_ang": 1.606, "bond_order": 0.8, "charge": -0.91, "hydrogen_bonds_accepted": 0}, {"atoms": "Si2–O1", "group": "OH", "length_ang": 1.606, "bond_order": 0.8, "charge": -0.91, "hydrogen_bonds_accepted": 0, "angle_from_the_leaving_atom": 106}, {"atoms": "Si2–F4", "group": "F", "length_ang": 1.599, "bond_order": 0.64, "charge": -0.58, "hydrogen_bonds_accepted": 0, "angle_from_the_leaving_atom": 112}, {"atoms": "Si2–F5", "group": "F", "length_ang": 1.599, "bond_order": 0.64, "charge": -0.58, "hydrogen_bonds_accepted": 0, "angle_from_the_leaving_atom": 112}], "highest_filled_eV": -12.436, "lowest_empty_eV": 0.574}, "etchant_with_its_waters": {"molecules": "Cl⁻ + HF + H₃O⁺ + 2 H₂O", "highest_filled_eV": -9.801, "imaginary_modes_counted_as_real_per_cm": ["38i"]}}, "mechanism": "associative: the centre takes a new group, and the bond breaks afterwards", "lowest_path_found": [{"point": "the reactants' complex", "molecules": "SiH₂O₂F₂ + HF + Cl⁻ + H₃O⁺ + 2 H₂O", "free_energy_at_25_C_kJ_per_mol": {"ωB97M-V": 16.2, "PBE0-D3(BJ)": 11.2, "r²SCAN-D4": 11.1, "LC-ωPBE-D3(BJ)": 17.0, "CCSD(T)": 16.4, "ωB97M-V in C-PCM": 20.8}, "energy_without_thermal_terms_by_ωB97M-V_kJ_per_mol": -41.5, "centre": "Si2", "centre's_charge": 2.07, "centre's_neighbours": [{"atoms": "Si2–O5", "group": "OH, which leaves", "length_ang": 1.601, "bond_order": 0.83, "charge": -0.92, "hydrogen_bonds_accepted": 0}, {"atoms": "Si2–O1", "group": "OH", "length_ang": 1.619, "bond_order": 0.76, "charge": -0.89, "hydrogen_bonds_accepted": 1, "angle_from_the_leaving_atom": 116}, {"atoms": "Si2–F3", "group": "F", "length_ang": 1.596, "bond_order": 0.64, "charge": -0.58, "hydrogen_bonds_accepted": 0, "angle_from_the_leaving_atom": 107}, {"atoms": "Si2–F4", "group": "F", "length_ang": 1.597, "bond_order": 0.64, "charge": -0.58, "hydrogen_bonds_accepted": 0, "angle_from_the_leaving_atom": 113}], "imaginary_modes_counted_as_real_per_cm": ["11i"]}, {"point": "saddle 1", "what": "Between the two ends of its descents, Si2–F6 forms and H16 moves from F6 to O8.", "unstable_mode_per_cm": "224i", "that_mode_mostly_changes": ["Si2–F6", "F6–H16", "O8–H16"], "free_energy_at_25_C_kJ_per_mol": {"ωB97M-V": 39.7, "PBE0-D3(BJ)": 42.8, "r²SCAN-D4": 37.4, "LC-ωPBE-D3(BJ)": 45.1, "CCSD(T)": 43.6, "ωB97M-V in C-PCM": 46.0}, "energy_without_thermal_terms_by_ωB97M-V_kJ_per_mol": -23.3, "centre": "Si2", "centre's_charge": 2.04, "centre's_neighbours": [{"atoms": "Si2–O5", "group": "OH, which leaves", "length_ang": 1.64, "bond_order": 0.73, "charge": -0.87, "hydrogen_bonds_accepted": 1}, {"atoms": "Si2–O1", "group": "OH", "length_ang": 1.631, "bond_order": 0.75, "charge": -0.88, "hydrogen_bonds_accepted": 1, "angle_from_the_leaving_atom": 120}, {"atoms": "Si2–F3", "group": "F", "length_ang": 1.617, "bond_order": 0.6, "charge": -0.6, "hydrogen_bonds_accepted": 0, "angle_from_the_leaving_atom": 98}, {"atoms": "Si2–F4", "group": "F", "length_ang": 1.598, "bond_order": 0.65, "charge": -0.57, "hydrogen_bonds_accepted": 0, "angle_from_the_leaving_atom": 116}, {"atoms": "Si2–F6", "group": "F", "length_ang": 2.273, "bond_order": 0.18, "charge": -0.6, "hydrogen_bonds_accepted": 1, "angle_from_the_leaving_atom": 81}], "other_changing_bonds": [{"atoms": "F6–H16", "length_ang": 1.178, "bond_order": 0.37}, {"atoms": "O8–H16", "length_ang": 1.172, "bond_order": 0.45}]}, {"point": "intermediate 1", "what": "an adduct", "molecules": "SiH₂O₂F₃⁻ + Cl⁻ + 2 H₃O⁺ + H₂O", "free_energy_at_25_C_kJ_per_mol": {"ωB97M-V": 13.8, "PBE0-D3(BJ)": 17.6, "r²SCAN-D4": 12.0, "LC-ωPBE-D3(BJ)": 20.1, "CCSD(T)": 14.3, "ωB97M-V in C-PCM": 26.0}, "energy_without_thermal_terms_by_ωB97M-V_kJ_per_mol": -69.9, "centre": "Si2", "centre's_charge": 2.02, "centre's_neighbours": [{"atoms": "Si2–O5", "group": "OH, which leaves", "length_ang": 1.685, "bond_order": 0.66, "charge": -0.85, "hydrogen_bonds_accepted": 1}, {"atoms": "Si2–O1", "group": "OH", "length_ang": 1.685, "bond_order": 0.66, "charge": -0.85, "hydrogen_bonds_accepted": 1, "angle_from_the_leaving_atom": 120}, {"atoms": "Si2–F3", "group": "F", "length_ang": 1.699, "bond_order": 0.49, "charge": -0.62, "hydrogen_bonds_accepted": 1, "angle_from_the_leaving_atom": 89}, {"atoms": "Si2–F4", "group": "F", "length_ang": 1.633, "bond_order": 0.6, "charge": -0.6, "hydrogen_bonds_accepted": 0, "angle_from_the_leaving_atom": 120}, {"atoms": "Si2–F6", "group": "F", "length_ang": 1.695, "bond_order": 0.52, "charge": -0.65, "hydrogen_bonds_accepted": 0, "angle_from_the_leaving_atom": 91}]}, {"point": "saddle 2", "what": "Between the two ends of its descents, H15 moves from O8 to O5.", "unstable_mode_per_cm": "269i", "that_mode_mostly_changes": ["O8–H15", "O5–H15"], "free_energy_at_25_C_kJ_per_mol": {"ωB97M-V": 27.4, "PBE0-D3(BJ)": 29.6, "r²SCAN-D4": 23.0, "LC-ωPBE-D3(BJ)": 30.6, "CCSD(T)": 30.2, "ωB97M-V in C-PCM": 35.8}, "energy_without_thermal_terms_by_ωB97M-V_kJ_per_mol": -44.6, "centre": "Si2", "centre's_charge": 2.04, "centre's_neighbours": [{"atoms": "Si2–O5", "group": "OH₂, which leaves", "length_ang": 1.74, "bond_order": 0.55, "charge": -0.74, "hydrogen_bonds_accepted": 0}, {"atoms": "Si2–O1", "group": "OH", "length_ang": 1.671, "bond_order": 0.68, "charge": -0.87, "hydrogen_bonds_accepted": 1, "angle_from_the_leaving_atom": 117}, {"atoms": "Si2–F3", "group": "F", "length_ang": 1.67, "bond_order": 0.53, "charge": -0.64, "hydrogen_bonds_accepted": 0, "angle_from_the_leaving_atom": 87}, {"atoms": "Si2–F4", "group": "F", "length_ang": 1.628, "bond_order": 0.62, "charge": -0.59, "hydrogen_bonds_accepted": 0, "angle_from_the_leaving_atom": 121}, {"atoms": "Si2–F6", "group": "F", "length_ang": 1.678, "bond_order": 0.53, "charge": -0.64, "hydrogen_bonds_accepted": 0, "angle_from_the_leaving_atom": 89}], "other_changing_bonds": [{"atoms": "O5–H15", "length_ang": 1.146, "bond_order": 0.47}, {"atoms": "O8–H15", "length_ang": 1.283, "bond_order": 0.35}]}, {"point": "intermediate 2", "what": "an adduct", "molecules": "SiH₃O₂F₃ + Cl⁻ + H₃O⁺ + 2 H₂O", "free_energy_at_25_C_kJ_per_mol": {"ωB97M-V": 4.8, "PBE0-D3(BJ)": 9.8, "r²SCAN-D4": 6.3, "LC-ωPBE-D3(BJ)": 10.5, "CCSD(T)": 1.7, "ωB97M-V in C-PCM": 5.4}, "energy_without_thermal_terms_by_ωB97M-V_kJ_per_mol": -70.5, "centre": "Si2", "centre's_charge": 2.05, "centre's_neighbours": [{"atoms": "Si2–O5", "group": "OH₂, which leaves", "length_ang": 1.846, "bond_order": 0.43, "charge": -0.71, "hydrogen_bonds_accepted": 0}, {"atoms": "Si2–O1", "group": "OH", "length_ang": 1.662, "bond_order": 0.69, "charge": -0.86, "hydrogen_bonds_accepted": 1, "angle_from_the_leaving_atom": 89}, {"atoms": "Si2–F3", "group": "F", "length_ang": 1.622, "bond_order": 0.61, "charge": -0.59, "hydrogen_bonds_accepted": 0, "angle_from_the_leaving_atom": 86}, {"atoms": "Si2–F4", "group": "F", "length_ang": 1.621, "bond_order": 0.61, "charge": -0.59, "hydrogen_bonds_accepted": 0, "angle_from_the_leaving_atom": 86}, {"atoms": "Si2–F6", "group": "F", "length_ang": 1.666, "bond_order": 0.56, "charge": -0.63, "hydrogen_bonds_accepted": 0, "angle_from_the_leaving_atom": 176}]}, {"point": "saddle 3", "what": "Between the two ends of its descents, Si2–O5 breaks.", "unstable_mode_per_cm": "140i", "that_mode_mostly_changes": ["Si2–O5"], "free_energy_at_25_C_kJ_per_mol": {"ωB97M-V": 18.9, "PBE0-D3(BJ)": 25.4, "r²SCAN-D4": 20.2, "LC-ωPBE-D3(BJ)": 26.7, "CCSD(T)": 18.5, "ωB97M-V in C-PCM": 25.5}, "energy_without_thermal_terms_by_ωB97M-V_kJ_per_mol": -46.7, "centre": "Si2", "centre's_charge": 2.06, "centre's_neighbours": [{"atoms": "Si2–O5", "group": "OH₂, which leaves", "length_ang": 2.178, "bond_order": 0.26, "charge": -0.69, "hydrogen_bonds_accepted": 1}, {"atoms": "Si2–O1", "group": "OH", "length_ang": 1.613, "bond_order": 0.8, "charge": -0.92, "hydrogen_bonds_accepted": 0, "angle_from_the_leaving_atom": 86}, {"atoms": "Si2–F3", "group": "F", "length_ang": 1.606, "bond_order": 0.62, "charge": -0.58, "hydrogen_bonds_accepted": 0, "angle_from_the_leaving_atom": 83}, {"atoms": "Si2–F4", "group": "F", "length_ang": 1.607, "bond_order": 0.62, "charge": -0.58, "hydrogen_bonds_accepted": 0, "angle_from_the_leaving_atom": 80}, {"atoms": "Si2–F6", "group": "F", "length_ang": 1.632, "bond_order": 0.59, "charge": -0.61, "hydrogen_bonds_accepted": 0, "angle_from_the_leaving_atom": 176}]}, {"point": "the products' complex", "molecules": "SiHOF₃ + Cl⁻ + H₃O⁺ + 3 H₂O", "free_energy_at_25_C_kJ_per_mol": {"ωB97M-V": 0.8, "PBE0-D3(BJ)": 3.5, "r²SCAN-D4": 1.4, "LC-ωPBE-D3(BJ)": 8.3, "CCSD(T)": -5.5, "ωB97M-V in C-PCM": 1.1}, "energy_without_thermal_terms_by_ωB97M-V_kJ_per_mol": -59.9, "centre": "Si2", "centre's_charge": 2.13, "centre's_neighbours": [{"atoms": "Si2–O5", "group": "OH₂, which leaves", "length_ang": 3.418, "bond_order": 0, "charge": -0.73, "hydrogen_bonds_accepted": 1}, {"atoms": "Si2–O1", "group": "OH", "length_ang": 1.583, "bond_order": 0.86, "charge": -0.92, "hydrogen_bonds_accepted": 0}, {"atoms": "Si2–F3", "group": "F", "length_ang": 1.593, "bond_order": 0.64, "charge": -0.57, "hydrogen_bonds_accepted": 1}, {"atoms": "Si2–F4", "group": "F", "length_ang": 1.586, "bond_order": 0.66, "charge": -0.57, "hydrogen_bonds_accepted": 0}, {"atoms": "Si2–F6", "group": "F", "length_ang": 1.588, "bond_order": 0.66, "charge": -0.57, "hydrogen_bonds_accepted": 0}], "imaginary_modes_counted_as_real_per_cm": ["19i"]}], "barrier": {"at_25_C_kJ_per_mol": {"ωB97M-V": 39.7, "PBE0-D3(BJ)": 42.8, "r²SCAN-D4": 37.4, "LC-ωPBE-D3(BJ)": 45.1, "CCSD(T)": 43.6, "ωB97M-V in C-PCM": 46.0}, "range_over_the_methods_kJ_per_mol": 8.6, "that_range_as_percent_of_ωB97M-V's_barrier": 22, "by_ωB97M-V_it_runs": "from the separate reactants to saddle 1", "its_parts_by_ωB97M-V_kJ_per_mol": {"energy_in_a_vacuum": -47.5, "the_continuum": 24.2, "zero_point_energy": 12.3, "thermal_enthalpy": -0.8, "minus_T_times_entropy": 51.5}, "the_same_rise_by_the_structures'_B3LYP-D4_kJ_per_mol": 38.2}, "rates": [{"celsius": 25, "barrier_by_ωB97M-V_kJ_per_mol": 39.7, "log10_of_the_rate_per_second_with_1_mol_per_L_of_etchant_with_its_parts_together": {"ωB97M-V": 5.8, "PBE0-D3(BJ)": 5.3, "r²SCAN-D4": 6.2, "LC-ωPBE-D3(BJ)": 4.9, "CCSD(T)": 5.2, "ωB97M-V in C-PCM": 4.7}}, {"celsius": 80, "barrier_by_ωB97M-V_kJ_per_mol": 49.6, "log10_of_the_rate_per_second_with_1_mol_per_L_of_etchant_with_its_parts_together": {"ωB97M-V": 5.5, "PBE0-D3(BJ)": 5.1, "r²SCAN-D4": 5.9, "LC-ωPBE-D3(BJ)": 4.7, "CCSD(T)": 5.0, "ωB97M-V in C-PCM": 4.6}}], "net_reaction": {"about": "That bond's reaction with the neutral reagent, between separate molecules in the continuum with no explicit water, each at 1 mol/L but for water, which is pure. Against eight measured equilibria, ωB97M-V's net reactions are 28 kJ/mol (109%) too favourable for the four in which HF replaces a borate's OH, and 6 (47%) off on average for the rest. Against the NBS tables (Wagman et al., J. Phys. Chem. Ref. Data 11, Suppl. 2, 1982), ωB97M-V in SMD hydrates a lone HF 14 kJ/mol (43%) too weakly, and a water 4 kJ/mol (16%) too strongly, which by itself makes the side with HF too high.", "smiles": "F + O[Si](O)(F)F >> O + O[Si](F)(F)F", "free_energy_at_25_C_kJ_per_mol": {"ωB97M-V": -19.9, "PBE0-D3(BJ)": -18.9, "r²SCAN-D4": -22.8, "LC-ωPBE-D3(BJ)": -18.0, "CCSD(T)": -22.4, "ωB97M-V in C-PCM": -17.2}, "energy_without_thermal_terms_by_ωB97M-V_kJ_per_mol": -29.2}, "other_saddles_or_held_points": {"about": "These are the structures' own B3LYP-D4 energies, with no thermal terms, above the reactants' complex. None is on the paths above.", "list": [{"between": ["an adduct", "an adduct"], "is_a_saddle": true, "energy_kJ_per_mol": 24.8, "changing_bonds_ang": ["Si–O 2.89", "O–H 1.46", "O–H 1.05"]}, {"between": ["intermediate 1", "an adduct"], "is_a_saddle": true, "energy_kJ_per_mol": 25.9, "changing_bonds_ang": ["O–H 1.07", "Si–O 2.83", "O–H 1.44", "O–H 1.41", "O–H 1.06"]}, {"between": ["intermediate 1", "an adduct"], "is_a_saddle": true, "energy_kJ_per_mol": 29.3, "changing_bonds_ang": ["O–H 2.05"]}, {"between": ["the reactants' complex", "intermediate 2"], "is_a_saddle": true, "energy_kJ_per_mol": 44.9, "changing_bonds_ang": ["Si–F 2.15", "F–H 1.16", "O–H 1.19"]}]}, "starts_in_the_search": 9361, "series": ["Si–OH, with OH or F on the centre, in which what changes is the number of F groups on the centre", "Si(OH)F₂–OH with each etchant"], "structures_ang": {"the separate cluster": ["O 0.055 1.149 -0.983", "Si -0.096 0.006 0.135", "O 0.892 -1.186 -0.295", "F 0.244 0.556 1.598", "F -1.608 -0.497 0.266", "H -0.466 1.967 -0.954", "H 0.980 -1.995 0.233"], "the reactants' complex": ["O 0.875 -0.545 -1.265", "Si 0.257 -1.994 -0.889", "F 0.402 -3.004 -2.116", "F 1.225 -2.573 0.241", "O -1.284 -2.020 -0.455", "F -0.623 1.193 -2.445", "Cl -2.105 0.059 1.589", "O -1.855 2.168 -0.652", "O 2.136 0.893 0.543", "O 0.827 0.299 2.525", "H 0.324 0.114 -1.776", "H -2.750 2.425 -0.928", "H -1.612 -1.361 0.220", "H 1.573 0.618 1.452", "H -1.974 1.502 0.077", "H -1.187 1.624 -1.668", "H 3.065 0.619 0.648", "H 1.743 0.350 -0.208", "H 1.087 -0.576 2.859", "H -0.124 0.208 2.247"], "saddle 1": ["O -1.276 -0.278 -1.439", "Si -2.047 -0.100 -0.013", "F -2.718 -1.569 0.076", "F -3.357 0.815 -0.015", "O -1.208 -0.133 1.395", "F -1.091 1.960 -0.107", "Cl 3.042 0.730 1.300", "O 1.199 2.263 -0.533", "O 0.881 -2.148 -1.209", "O 1.128 -1.510 1.223", "H -0.840 0.505 -1.810", "H 1.429 3.205 -0.449", "H -0.848 0.721 1.687", "H 1.816 -0.751 1.263", "H 1.794 1.760 0.107", "H 0.062 2.114 -0.294", "H 0.113 -1.597 -1.476", "H 0.601 -3.068 -1.347", "H 1.076 -1.832 0.228", "H 0.245 -1.086 1.413"], "intermediate 1": ["O -1.376 -0.931 1.114", "Si -1.868 -0.692 -0.480", "F -0.484 -1.533 -0.996", "F -2.799 -1.812 -1.219", "O -1.332 0.654 -1.341", "F -3.260 0.132 0.025", "Cl 1.126 2.587 1.718", "O 1.077 1.506 -1.064", "O 1.032 -0.393 1.829", "O 2.073 -0.846 -0.527", "H -1.992 -0.583 1.779", "H -1.938 1.411 -1.315", "H 1.582 -0.640 1.017", "H 0.063 -0.643 1.586", "H 0.109 1.192 -1.219", "H 1.320 -1.367 -0.878", "H 1.615 0.656 -0.955", "H 1.063 0.623 1.883", "H 1.095 1.959 -0.153", "H 2.894 -1.281 -0.807"], "saddle 2": ["O -0.778 -1.825 -0.899", "Si -2.129 -1.001 -0.362", "F -1.987 0.066 -1.639", "F -3.632 -1.402 -0.841", "O -1.854 0.365 0.679", "F -2.303 -1.958 1.006", "Cl 1.984 1.845 2.226", "O -0.061 1.868 0.044", "O 2.872 -0.534 0.483", "O 1.233 -0.171 -1.348", "H -0.499 -2.578 -0.354", "H -1.833 0.197 1.638", "H 0.829 0.696 -1.094", "H 2.676 0.220 1.104", "H -1.052 1.133 0.396", "H 0.499 -0.859 -1.241", "H 0.604 1.944 0.803", "H 3.793 -0.411 0.200", "H -0.330 2.769 -0.204", "H 1.969 -0.362 -0.595"], "intermediate 2": ["O 1.856 0.078 -0.049", "Si 1.541 1.216 -1.218", "F 0.970 2.670 -0.781", "F 1.584 0.796 -2.783", "O -0.223 0.672 -1.244", "F 3.108 1.779 -1.265", "Cl -0.903 -2.149 -2.063", "O 0.448 -2.018 0.597", "O -1.243 -1.142 2.240", "O -1.730 1.183 0.847", "H 1.037 -1.215 0.410", "H -0.804 0.876 -0.445", "H -0.458 -0.250 -1.576", "H -2.039 -1.693 2.315", "H -2.650 1.376 0.598", "H -0.272 -1.703 1.292", "H -0.037 -2.188 -0.278", "H -1.535 -0.300 1.814", "H 2.775 0.039 0.262", "H -1.427 1.972 1.328"], "saddle 3": ["O -0.728 -0.502 2.102", "Si -0.055 -1.709 1.269", "F -0.965 -2.698 0.390", "F 1.477 -1.652 0.786", "O -0.258 -0.422 -0.477", "F 0.199 -2.726 2.520", "Cl -2.424 1.514 0.489", "O 1.581 1.430 -0.458", "O -0.284 -1.730 -2.756", "O 0.156 3.224 0.464", "H -1.244 0.215 1.657", "H -1.064 0.156 -0.436", "H 0.615 -1.872 -3.094", "H -0.647 -2.623 -2.640", "H 0.934 0.646 -0.501", "H -0.724 2.768 0.534", "H 2.299 1.186 0.155", "H 1.016 2.245 -0.023", "H -0.279 -0.920 -1.354", "H 0.395 3.473 1.373"], "the products' complex": ["O 0.662 -1.728 -0.598", "Si 1.442 -1.922 0.766", "F 1.912 -0.553 1.431", "F 0.631 -2.709 1.880", "O -1.311 -0.048 1.536", "F 2.786 -2.730 0.514", "Cl -2.308 -1.858 -0.824", "O -0.585 1.835 -0.053", "O 1.993 1.893 -0.196", "O -1.613 0.880 -2.199", "H -0.339 -1.784 -0.692", "H -1.964 0.209 2.206", "H -0.949 1.498 -0.954", "H -0.854 1.124 0.638", "H 0.434 1.866 -0.105", "H -1.792 -0.645 0.914", "H 2.369 2.738 0.100", "H 2.333 1.232 0.431", "H -1.881 -0.019 -1.888", "H -0.967 0.721 -2.906"]}, "run_times": ["search by a learned potential (OrbMol-v2) plus a model of solvation, 2 runs (13 to 20 atoms): 255 to 1,102 s each on 16 vCPUs (AMD EPYC, Intel Xeon).", "convergence of saddles, with the descents to their ends, by B3LYP-D4 in C-PCM water, in PySCF, 7 runs (20 atoms): 262 to 668 s each on 8 vCPUs (AMD EPYC, Intel Xeon).", "relaxation of the lowest candidates by B3LYP-D4 in C-PCM water, in PySCF, 6 runs (20 atoms): 238 to 357 s each on 8 vCPUs (AMD EPYC, Intel Xeon).", "vibrations by B3LYP-D4 in C-PCM water, in PySCF, 7 runs (20 atoms): 285 to 737 s each on 16 vCPUs (AMD EPYC).", "def2-TZVPD single points in PySCF, in four functionals in SMD water, and in ωB97M-V also in C-PCM and a vacuum, 17 runs (2 to 20 atoms): 11 to 758 s each on 4 vCPUs (AMD EPYC, Intel Xeon).", "search by a learned potential (OrbMol-v2) plus a model of solvation, 4 runs (2 to 7 atoms): 10 to 118 s each on 4 vCPUs (AMD EPYC).", "relaxation of the lowest candidates by B3LYP-D4 in C-PCM water, in PySCF, 5 runs (2 to 13 atoms): 12 to 258 s each on 4 vCPUs (AMD EPYC).", "vibrations by B3LYP-D4 in C-PCM water, in PySCF, 5 runs (2 to 13 atoms): 7 to 166 s each on 4 vCPUs (AMD EPYC)."]}